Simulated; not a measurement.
{"formula": "GeTe", "space_group": "Pnma", "property": "point defect", "of": {"defect": "Te vacancy"}, "method": {"name": "r²SCAN+rVV10 supercell at one k-point, searched from several starting structures in PBEsol, corrected for its size, and set against HSE06's band edges", "program": "VASP 6.6.1, with our DFT code for the band edges and the permittivity, and pydefect 0.10.1 for the correction", "known_error": "Seven anion vacancies' levels were 0.6 eV from measured ones on average; formation energies were 0.5 eV off for Schottky and Frenkel pairs, nearly all in halides, and a like calculation of neutral oxygen vacancies was 0.8 eV off."}, "notes": ["Charges from +2 to 0 were calculated, in a supercell of 48 atoms whose images lie 10.2 Å apart. There, at one mean-value k-point, away from Γ, VASP relaxed four defect structures with PBEsol, and then, with r²SCAN+rVV10, the best at each charge that the defect held. A relaxation stops, often at its first step in the second functional, once it is predicted to gain under 4 meV more in the first or 8 meV in the second, and that gain is counted. One that runs out of steps may have up to 50 meV left. The size correction (after Kumagai and Oba) uses a static permittivity of 15 to 33 by axis."], "caution": "Some of these results are doubtful; see the notes after them.", "structure": {"cell": {"a": 11.815, "b": 4.14, "c": 4.635}, "sites": [["Ge", "4c", 0.1299, 0.25, 0.0945], ["Te", "4c", 0.358, 0.25, 0.9925]], "relaxed_in": "r²SCAN+rVV10", "starting_structure": "a calculated one from the Materials Project"}, "values": {"stable_charges": null, "transition_levels": null, "formation_energy_with_fermi_level_at_valence_band_top_eV": null, "formation_energy_with_fermi_level_in_mid_gap_eV": null}, "ground_state": {"method": "r²SCAN+rVV10", "program": "our DFT code", "energy_above_hull_meV_per_atom": 57, "magnetic_order": "none"}, "notes_on_the_results": {"notes": ["The band edges are HSE06's, by our DFT code, 0.5 eV apart. Aligned by the mean electrostatic potential, HSE06's valence-band top lies 0.11 eV below r²SCAN+rVV10's, and its conduction-band bottom 0.13 eV above r²SCAN+rVV10's, whose gap is 0.30 eV with the supercell's settings. These values leave out spin–orbit coupling, which narrows the ground state's gap by 0.04 eV. Unless it is said below, a deep level stays put while those edges move, so its depth changes by that edge's shift.", "The defect's levels aren't settled, since at every charge that was calculated some of the charge was in a band, and not on the defect.", "The remaining notes are on the crystal's structure and ground state.", "Started from a learned potential's guess instead, DFT relaxes the crystal into another form, with space group Pnma and 26.71 Å³ per atom, which is 15 meV per atom lower.", "The crystal lies 57 meV per atom above another structure of this formula, one from Alexandria in space group R-3m.", "Another structure of this formula, one from the Materials Project in space group R3m, lies 32 meV per atom below the crystal.", "In r²SCAN+rVV10, a gap as narrow as this crystal's is often half the real one, or less."]}, "run_times": {"this_property": ["Our DFT code, r²SCAN single point, 2 runs (8 atoms): 10 s (36 k-points) and 14 s (168 k-points) on 4 vCPUs.", "Our DFT code, r²SCAN single point with band energies (8 atoms, 100 k-points, bands at 125 k-points): 10 s on 16 vCPUs (AMD EPYC).", "Our DFT code, r²SCAN single point with band energies, 3 runs (8 atoms): from 9 s (96 k-points, bands at 4 k-points) to 11 s (100 k-points, bands at 28 k-points) on 4 vCPUs (AMD EPYC), summing to 30 s.", "Our DFT code, HSE06 single point with band energies (8 atoms, 72 k-points, bands at 6 k-points): 2.0 min on 16 vCPUs (AMD EPYC).", "Our DFT code, r²SCAN DFPT Γ-point phonons, permittivity and Born charges with their ground state (8 atoms, 168 k-points, further k-points of its own for the field's response): 2.3 min on 16 vCPUs (AMD EPYC).", "pydefect, finite-size charge corrections: 2 s on 4 vCPUs (AMD EPYC).", "Its runs, timed or not, include those on the perfect crystal, and any on an element, but not those behind its hull of competing phases."]}}